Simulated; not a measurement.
{"formula": "ScTeCl", "space_group": "Pmmn", "property": "electric field gradients and quadrupole couplings", "method": {"name": "r²SCAN+rVV10", "program": "dft", "known_error": "In our tests on 74 crystals, 83 quadrupole couplings of various elements lay typically 10% from the measured ones, and within 25% four times in five, though small ones can be far off."}, "notes": ["The gradients are for atoms at rest. Vzz is the tensor's principal value of largest size. A coupling is the size of eQVzz/h, for the isotope's tabulated quadrupole moment Q (Stone, IAEA, INDC(NDS)-0833, 2021).", "Spin–orbit coupling is left out, which can move the gradients at and beside Te. In our tests it moved some heavy elements' by next to nothing, and Bi's in Bi₂Se₃ by over half."], "caution": "Some of these results are doubtful; see the notes after them.", "structure": {"origin_choice": 2, "cell": {"a": 3.877, "b": 5.798, "c": 7.634}, "sites": [["Sc", "2a", 0.25, 0.25, 0.1497], ["Te", "2b", 0.25, 0.75, 0.1355], ["Cl", "2b", 0.25, 0.75, 0.6402]], "relaxed_in": "r²SCAN+rVV10", "starting_structure": "a calculated one, made by putting other elements into a structure from the Materials Project or the Crystallography Open Database and relaxing it with the learned potential PET-OMat"}, "values": {"sites": {"Sc": {"Vzz_1e21_V_per_m2": 1.78, "asymmetry": 0.47, "isotope": "45Sc", "quadrupole_coupling_size_MHz": 9.46, "highest_NQR_line_MHz": 1.98}, "Te": {"Vzz_1e21_V_per_m2": 5.63, "asymmetry": 0.82}, "Cl": {"Vzz_1e21_V_per_m2": -5.45, "asymmetry": 0.59, "Vzz_axis": "along b", "isotope": "35Cl", "quadrupole_coupling_size_MHz": 10.8, "highest_NQR_line_MHz": 5.68}}}, "ground_state": {"method": "r²SCAN+rVV10", "program": "dft", "energy_above_hull_meV_per_atom": 42, "magnetic_order": "none"}, "notes_on_the_results": {"notes": ["By Löwdin's projections, Cl's p orbital along the axis of Vzz holds 1.88 electrons, and the two across it 1.80 each on average. These counts move charge from anions to cations, so they compare only between sites with like neighbours, and to about 0.03 electron. In our tests an imbalance of under 0.2 electron followed the gradient poorly.", "Where the asymmetry is near 1, Vzz's sign and axis say little.", "The remaining notes are on the crystal's structure and ground state.", "At its size, the gap in r²SCAN+rVV10 is typically 20 to 40% too narrow, by our tests, and can be under half the real one."]}, "run_times": {"this_property": ["r²SCAN+rVV10 single point with electric field gradients (6 atoms, 240 k-points): 17 s on 4 vCPUs (Intel Xeon).", "r²SCAN+rVV10 single point (6 atoms, 240 k-points): 20 s on 4 vCPUs (Intel Xeon).", "Together these used 2.5 vCPU-minutes."]}}